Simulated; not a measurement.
{"formula": "CoAl5", "space_group": "Pmma", "property": "Bader charges", "method": {"name": "r²SCAN, with Bader's analysis of the density", "program": "our DFT code", "known_error": "In our tests on over 100 crystals, our DFT code's and VASP's mean charges of an element differed by 0.01 e in the median, and by about 0.3 e at most, in perchlorates, where our DFT code's match a calculation with all the electrons."}, "notes": ["Sites are numbered by element in the order of the structure's list, and are given only where an element's atoms differ by 0.05 e or more.", "A Bader charge is not an oxidation state: in a salt it's usually smaller, and in an alloy it also counts how the atoms share the space.", "Our own script averages the atoms' charges, and gives any maximum of the density on a bond between two like atoms of a non-metal or metalloid to those atoms.", "Electrons between the atoms, as in an electride, count as an atom's unless the density has a maximum there.", "The remaining notes are on the crystal's structure and ground state.", "r²SCAN puts the magnetic metals Cr, Fe and Co too low in energy beside many of their compounds, so one that has been made can seem unstable, most of all where that element is among its competing phases."], "caution": "The crystal's structure or ground state is in some doubt; see the notes after the results.", "structure": {"cell": {"a": 7.74, "b": 3.785, "c": 6.291}, "sites": [["Co", "2e", 0.25, 0, 0.2097], ["Al", "2a", 0, 0, 0], ["Al", "2e", 0.25, 0, 0.5856], ["Al", "2f", 0.25, 0.5, 0.9318], ["Al", "4j", 0.066, 0.5, 0.3083]], "relaxed_in": "r²SCAN", "starting_structure": "a calculated one from the Alexandria database"}, "values": {"mean_charges_e": {"Co": -4.8, "Al": 0.96}, "charges_of_unlike_sites_e": {"Al1": 1.41, "Al2": 0.83, "Al3": 0.6, "Al4": 0.98}, "mean_basin_volumes_Å3": {"Co": 31.5, "Al": 12.1}}, "ground_state": {"method": "r²SCAN", "program": "our DFT code", "energy_above_hull_meV_per_atom": 79, "magnetic_order": "none"}, "notes_on_the_results": {"notes": ["The remaining notes are on the crystal's structure and ground state.", "Another structure of this formula, one from Alexandria in space group I4/mcm, lies 49 meV per atom below the crystal."]}, "run_times": {"this_property": ["Our DFT code, r²SCAN single point with Bader charges (12 atoms, 480 k-points): 56 s on 4 vCPUs (AMD EPYC)."]}}